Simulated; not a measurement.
{"series": "Core levels after adsorption of AsH3 on monoclinic HfO₂(001)", "what_changes": "how the surface is ended", "about": "These values are gathered from the members' own records, and the series may have further members that aren't given here. A pair of members is compared in the methods that have both. The methods disagree on it if two put it in opposite orders, each by more than any stated margin, and it's otherwise too close to tell if one is within that margin. Signs are counted likewise. A percentage is null where the mean size is within the margin. Agreement between methods doesn't show that they're right.", "quantities": [{"quantity": "As 3d5/2 binding energy from the clean face's vacuum level, in eV", "methods_and_checks": ["Plane-wave PAW DFT in VASP 6.6.1, as the difference of total energies with and without a core hole, corrected on a surface for the hole's periodic images. Each functional takes the same structure, which r²SCAN+rVV10 in our DFT code relaxed, mostly from a learned potential's proposal. Each element's binding energies are tied to one measured line, so the functionals' agreement on their size shows little, and it's their changes between members that test them. The runs have a frozen core, and on our test molecules r²SCAN's 2p shifts of Al, Si, P and S were on average 6 to 7% larger than all-electron PySCF's, by up to 0.6 eV, and some metals' were off by as large a share or more. A small shift whose initial- and final-state parts nearly cancel can be off by a larger one. A member with unlike atoms of an element gives the sort that its note names. Unless the quantity names an element, that atom can be of another element from one member to the next, as the one that binds comes first. Outside metals each face has its own zero, its vacuum level, so a change of binding energy between faces includes that of their potentials, and spectra wouldn't show it as it stands. Members can differ in their site and coverage, and their own records have the known errors."], "members": [{"member": "bare monoclinic HfO₂(001)", "note": "3d5/2 of As in AsH3, bonded to 3 H, and to Hf of the surface; its sort is unchecked against measurements", "r²SCAN": 48.78, "HSE06": 48.85, "PBEsol": 48.65}, {"member": "fluorinated monoclinic HfO₂(001), with 7.6 bridging F per nm²", "note": "3d5/2 of As in AsH3, bonded to 3 H, and to Hf of the surface; its sort is unchecked against measurements", "r²SCAN": 48.93, "HSE06": 48.99, "PBEsol": 48.8}, {"member": "aminated monoclinic HfO₂(001), with 3.8 bridging NH₂ and 3.8 bridging OH per nm²", "note": "3d5/2 of As in AsH3, bonded to 3 H, and to Hf of the surface; its sort is unchecked against measurements", "r²SCAN": 47.85, "HSE06": 47.91, "PBEsol": 47.71}, {"member": "hydroxylated monoclinic HfO₂(001), with 7.6 bridging OH per nm²", "note": "3d5/2 of As in AsH3, bonded to 3 H, and to Hf of the surface; its sort is unchecked against measurements", "r²SCAN": 48.15, "HSE06": 48.21, "PBEsol": 48.02}], "agreement": {"margin": 0.1, "all methods": {"on_each_member's_sign": {"agree": 4, "disagree": 0}, "on_each_pair's_order": {"agree": 6, "disagree": 0}}, "HSE06 against r²SCAN": {"on_each_member's_sign": {"agree": 4, "disagree": 0}, "on_each_pair's_order": {"agree": 6, "disagree": 0}, "mean_difference": 0.0625, "mean_absolute_difference_as_percent_of_the_mean_size": 0.1, "mean_absolute_difference_in_changes_between_members_as_percent_of_their_mean_size": 0.8}, "PBEsol against r²SCAN": {"on_each_member's_sign": {"agree": 4, "disagree": 0}, "on_each_pair's_order": {"agree": 6, "disagree": 0}, "mean_difference": -0.133, "mean_absolute_difference_as_percent_of_the_mean_size": 0.3, "mean_absolute_difference_in_changes_between_members_as_percent_of_their_mean_size": 0.8}}}, {"quantity": "shift from free AsH3's As bonded to 3 H, in eV", "methods_and_checks": ["Plane-wave PAW DFT in VASP 6.6.1, as the difference of total energies with and without a core hole, corrected on a surface for the hole's periodic images. Each functional takes the same structure, which r²SCAN+rVV10 in our DFT code relaxed, mostly from a learned potential's proposal. Each element's binding energies are tied to one measured line, so the functionals' agreement on their size shows little, and it's their changes between members that test them. The runs have a frozen core, and on our test molecules r²SCAN's 2p shifts of Al, Si, P and S were on average 6 to 7% larger than all-electron PySCF's, by up to 0.6 eV, and some metals' were off by as large a share or more. A small shift whose initial- and final-state parts nearly cancel can be off by a larger one. A member with unlike atoms of an element gives the sort that its note names. Unless the quantity names an element, that atom can be of another element from one member to the next, as the one that binds comes first. Outside metals each face has its own zero, its vacuum level, so a change of binding energy between faces includes that of their potentials, and spectra wouldn't show it as it stands. Members can differ in their site and coverage, and their own records have the known errors."], "members": [{"member": "bare monoclinic HfO₂(001)", "note": "3d5/2 of As in AsH3, bonded to 3 H, and to Hf of the surface; counted from free AsH3's As bonded to 3 H; its sort is unchecked against measurements", "r²SCAN": -0.17, "HSE06": -0.1, "PBEsol": -0.25}, {"member": "fluorinated monoclinic HfO₂(001), with 7.6 bridging F per nm²", "note": "3d5/2 of As in AsH3, bonded to 3 H, and to Hf of the surface; counted from free AsH3's As bonded to 3 H; its sort is unchecked against measurements", "r²SCAN": -0.02, "HSE06": 0.04, "PBEsol": -0.1}, {"member": "aminated monoclinic HfO₂(001), with 3.8 bridging NH₂ and 3.8 bridging OH per nm²", "note": "3d5/2 of As in AsH3, bonded to 3 H, and to Hf of the surface; counted from free AsH3's As bonded to 3 H; its sort is unchecked against measurements", "r²SCAN": -1.09, "HSE06": -1.04, "PBEsol": -1.19}, {"member": "hydroxylated monoclinic HfO₂(001), with 7.6 bridging OH per nm²", "note": "3d5/2 of As in AsH3, bonded to 3 H, and to Hf of the surface; counted from free AsH3's As bonded to 3 H; its sort is unchecked against measurements", "r²SCAN": -0.8, "HSE06": -0.74, "PBEsol": -0.88}], "agreement": {"margin": 0.1, "all methods": {"on_each_member's_sign": {"agree": 2, "disagree": 0, "too_close_to_tell": 2}, "on_each_pair's_order": {"agree": 6, "disagree": 0}}, "HSE06 against r²SCAN": {"on_each_member's_sign": {"agree": 2, "disagree": 0, "too_close_to_tell": 2}, "on_each_pair's_order": {"agree": 6, "disagree": 0}, "mean_difference": 0.06, "mean_absolute_difference_as_percent_of_the_mean_size": 11.5, "mean_absolute_difference_in_changes_between_members_as_percent_of_their_mean_size": 1.6}, "PBEsol against r²SCAN": {"on_each_member's_sign": {"agree": 3, "disagree": 0, "too_close_to_tell": 1}, "on_each_pair's_order": {"agree": 6, "disagree": 0}, "mean_difference": -0.085, "mean_absolute_difference_as_percent_of_the_mean_size": 16.3, "mean_absolute_difference_in_changes_between_members_as_percent_of_their_mean_size": 1.6}}}, {"quantity": "shift from the substrate's own line, of a surface atom that the species has changed, in eV", "methods_and_checks": ["Plane-wave PAW DFT in VASP 6.6.1, as the difference of total energies with and without a core hole, corrected on a surface for the hole's periodic images. Each functional takes the same structure, which r²SCAN+rVV10 in our DFT code relaxed, mostly from a learned potential's proposal. Each element's binding energies are tied to one measured line, so the functionals' agreement on their size shows little, and it's their changes between members that test them. The runs have a frozen core, and on our test molecules r²SCAN's 2p shifts of Al, Si, P and S were on average 6 to 7% larger than all-electron PySCF's, by up to 0.6 eV, and some metals' were off by as large a share or more. A small shift whose initial- and final-state parts nearly cancel can be off by a larger one. A member with unlike atoms of an element gives the sort that its note names. Unless the quantity names an element, that atom can be of another element from one member to the next, as the one that binds comes first. Outside metals each face has its own zero, its vacuum level, so a change of binding energy between faces includes that of their potentials, and spectra wouldn't show it as it stands. Members can differ in their site and coverage, and their own records have the known errors."], "members": [{"member": "bare monoclinic HfO₂(001)", "note": "4f7/2 of surface Hf bonded to 5 O, and to As of the species; its sort is unchecked against measurements", "r²SCAN": -0.04, "HSE06": -0.04, "PBEsol": -0.03}, {"member": "fluorinated monoclinic HfO₂(001), with 7.6 bridging F per nm²", "note": "4f7/2 of surface Hf bonded to 4 O and 2 F, and to As of the species; its sort is unchecked against measurements", "r²SCAN": 0.02, "HSE06": 0.01, "PBEsol": 0.03}, {"member": "aminated monoclinic HfO₂(001), with 3.8 bridging NH₂ and 3.8 bridging OH per nm²", "note": "4f7/2 of surface Hf bonded to 5 O and N, and to As of the species; its sort is unchecked against measurements", "r²SCAN": -0.22, "HSE06": -0.23, "PBEsol": -0.21}, {"member": "hydroxylated monoclinic HfO₂(001), with 7.6 bridging OH per nm²", "note": "4f7/2 of surface Hf bonded to 6 O, and to As of the species; its sort is unchecked against measurements", "r²SCAN": -0.04, "HSE06": -0.05, "PBEsol": -0.03}], "agreement": {"margin": 0.1, "all methods": {"on_each_member's_sign": {"agree": 1, "disagree": 0, "too_close_to_tell": 3}, "on_each_pair's_order": {"agree": 3, "disagree": 0, "too_close_to_tell": 3}}, "HSE06 against r²SCAN": {"on_each_member's_sign": {"agree": 1, "disagree": 0, "too_close_to_tell": 3}, "on_each_pair's_order": {"agree": 3, "disagree": 0, "too_close_to_tell": 3}, "mean_difference": -0.0075, "mean_absolute_difference_as_percent_of_the_mean_size": null, "mean_absolute_difference_in_changes_between_members_as_percent_of_their_mean_size": 4.2}, "PBEsol against r²SCAN": {"on_each_member's_sign": {"agree": 1, "disagree": 0, "too_close_to_tell": 3}, "on_each_pair's_order": {"agree": 3, "disagree": 0, "too_close_to_tell": 3}, "mean_difference": 0.01, "mean_absolute_difference_as_percent_of_the_mean_size": null, "mean_absolute_difference_in_changes_between_members_as_percent_of_their_mean_size": 0.0}}}]}